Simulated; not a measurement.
{"formula": "Ca4SbNTe", "space_group": "Cmcm", "property": "lattice thermal conductivity", "of": {"temperature_K": 300}, "method": {"name": "the phonons' Boltzmann equation with three-phonon, four-phonon and isotope scattering, and wave-like tunnelling between branches, on forces from r²SCAN+rVV10", "program": "The DFT code, phono3py 4.13 and FourPhonon 1.3, with our own scripts for the force constants", "known_error": "In our test of r²SCAN near 300 K on 44 crystals that are bonded in three dimensions, it lay typically 13% above single crystals' measured values and 50% above polycrystals', and one in ten was off by a factor of 2."}, "notes": ["The crystal is taken as perfectly ordered, and any mixing of its elements on one kind of site, as in a solid solution, would usually lower the conductivity, and greatly if their masses differ widely.", "The conductivity is a mean over directions, for the perfect lattice as it is at 0 K, whether or not that survives to this temperature.", "The force constants were fitted to the forces in 100 randomly displaced supercells, with Born charges found by perturbation theory with r²SCAN.", "The strongest bonds set the cubic forces' share, which says little of a loosely held atom.", "The carriers' medians are weighted by the heat that each mode carries, and that of the free path needn't be the product of the other two. These medians follow whichever modes still carry the heat, so more scattering can raise them.", "Branches are counted from the lowest at each wavevector.", "The phonons' mesh has 486 wavevectors, and a listed mode's share of the heat is that of all its equivalent wavevectors together. The modes nearest Γ also stand for the longer waves that the mesh misses, so their shares, and those of the lowest frequencies, depend on the mesh.", "Tunnelling between branches is in the conductivity, and is left out of the shares of the heat and of the medians.", "An element's sites are numbered in the order in which the structure lists them.", "Wavevectors q are in the reciprocal axes of the conventional cell. After ≡ comes the shortest equivalent one.", "The values leave out spin–orbit coupling.", "The remaining notes are on the crystal's structure and ground state.", "Without spin–orbit coupling, a narrow gap in r²SCAN+rVV10 of a compound of Sb, Te, Hg or Tl can be too wide as well as too narrow.", "With spin–orbit coupling a gap in r²SCAN+rVV10 is usually too narrow, so it needn't be nearer the real one than the gap without."], "values": {"conductivity_W_per_m_K": 4.1, "conductivity_by_axis_W_per_m_K": {"a": 4.8, "b": 2.6, "c": 4.8}, "isotopically_pure_conductivity_W_per_m_K": 4.1, "conductivity_in_100_nm_grains_W_per_m_K": 2.6, "conductivity_by_axis_within_one_100_nm_grain_W_per_m_K": {"a": 3.2, "b": 1.3, "c": 3.3}, "frequency_below_which_heat_is_carried_in_100_nm_grains_cm-1": {"50%": 64, "90%": 253}, "percent_of_heat_by_the_lowest_three_branches_in_100_nm_grains": 62, "lattice_thermal_diffusivity_mm2_per_s": 2.8, "isochoric_heat_capacity_MJ_per_m3_K": 1.48, "heat_carriers": {"median_free_path_nm": 44, "median_speed_km_per_s": 2.5, "median_lifetime_ps": 14, "percent_of_heat_capacity_that_carries_half_the_heat": 0.92}, "frequency_below_which_heat_is_carried_cm-1": {"50%": 48, "90%": 173}, "percent_of_heat_by_frequency_cm-1": {"0 to 50": 54, "50 to 100": 25, "100 to 150": 7, "150 to 200": 5, "200 to 250": 2, "250 to 300": 1, "300 to 350": 2, "over 350": 4}, "percent_of_heat_by_branch": {"1": 31, "2": 24, "3": 21, "4": 1, "5": 1, "6": 1, "7 to 42": 22}, "modes_that_carry_the_most_heat": [{"branch": 2, "at": "q = (0, 1/3, 0)", "equivalent_wavevectors": 2, "frequency_cm-1": 17, "speed_km_per_s": 2.3, "lifetime_ps": 220, "percent_of_heat": 3.1}, {"branch": 1, "at": "q = (0, 1/3, 0)", "equivalent_wavevectors": 2, "frequency_cm-1": 17, "speed_km_per_s": 2.3, "lifetime_ps": 210, "percent_of_heat": 3.0}, {"branch": 3, "at": "q = (1/9, 1/3, 1/9)", "equivalent_wavevectors": 8, "frequency_cm-1": 48, "speed_km_per_s": 4.1, "lifetime_ps": 25, "percent_of_heat": 3.0}, {"branch": 1, "at": "q = (0, 0, 1/9)", "equivalent_wavevectors": 2, "frequency_cm-1": 14, "speed_km_per_s": 2.5, "lifetime_ps": 190, "percent_of_heat": 2.5}, {"branch": 1, "at": "q = (1/9, 0, 0)", "equivalent_wavevectors": 2, "frequency_cm-1": 14, "speed_km_per_s": 2.5, "lifetime_ps": 190, "percent_of_heat": 2.4}, {"branch": 1, "at": "q = (1/9, 0, 1/9)", "equivalent_wavevectors": 4, "frequency_cm-1": 20, "speed_km_per_s": 2.6, "lifetime_ps": 95, "percent_of_heat": 2.4}, {"branch": 1, "at": "q = (0, 1/3, 1/9)", "equivalent_wavevectors": 4, "frequency_cm-1": 25, "speed_km_per_s": 2.9, "lifetime_ps": 66, "percent_of_heat": 2.2}, {"branch": 1, "at": "q = (1/9, 1/3, 0)", "equivalent_wavevectors": 4, "frequency_cm-1": 25, "speed_km_per_s": 2.9, "lifetime_ps": 65, "percent_of_heat": 2.2}], "heat_capacity_weighted_anharmonic_linewidth_percent_of_frequency": 1.9, "cubic_forces_at_classical_thermal_displacements_percent_of_harmonic": 16, "four_phonon_percent_of_heat_carrying_phonons_scattering": 7, "tunnelling_percent_of_conductivity": 5}, "structure": {"cell": {"a": 6.736, "b": 15.875, "c": 6.74}, "sites": [["Ca", "4c", 0, 0.0919, 0.25], ["Ca", "4c", 0, 0.403, 0.25], ["Ca", "8d", 0.25, 0.25, 0], ["Sb", "4c", 0, 0.8916, 0.25], ["N", "4c", 0, 0.2513, 0.25], ["Te", "4c", 0, 0.606, 0.25]], "relaxed_in": "r²SCAN+rVV10", "starting_structure": "a calculated one from the Alexandria database"}, "ground_state": {"method": "r²SCAN+rVV10", "program": "dft", "energy_above_hull_meV_per_atom": 26, "magnetic_order": "none"}, "notes_on_the_results": {"notes": ["The conductivity would be 9% higher without four-phonon scattering, and 1% lower in the relaxation-time approximation.", "Our own correction for the longest sound waves, which phono3py's mesh samples poorly, gives 14% of the conductivity.", "The grains' walls are taken to scatter every phonon. The conductivity in grains includes 0.20 W/(m K) of tunnelling, which was calculated again with the walls' scattering added to the modes' widths. The values by axis within one grain include tunnelling.", "Tunnelling isn't calculated again for the mean values without four-phonon scattering and with one isotope of each element, but is held at 0.19 W/(m K).", "By the fitted force constants, the lowest optical mode at Γ is 79 cm⁻¹, moving the atoms mostly along c, with 69% of its kinetic energy on Te and 25% on Sb; and the lowest mode of the waves that double the cell, at the zone-boundary point q = (1, 0, 0) ≡ (0, 1, 0), is 36 cm⁻¹, moving the atoms mostly along c, with 36% of its kinetic energy on Ca (20% on Ca3), 33% on Te and 28% on Sb. Under 40 cm⁻¹ the fit can be off by tens of cm⁻¹, and can hide a weak instability. A mode can be low because its atoms are heavy, so these shares needn't show which atom is held most loosely.", "A separate calculation of its harmonic spectrum, by frozen waves, found no imaginary mode at its own wavevectors."]}, "run_times": {"this_property": ["Drawing of randomly displaced supercells: 2 s on 4 vCPUs (AMD EPYC).", "r²SCAN+rVV10 single point, 104 runs: from 12 s (42 atoms, 2×2×2 k-mesh) to 46 s (70 atoms, 12 k-points) on 16 vCPUs, summing to 38 min.", "r²SCAN DFPT permittivity and Born charges with their ground state (14 atoms, 72 k-points, further k-points of its own for the field's response): 84 s on 16 vCPUs (AMD EPYC).", "phono3py and FourPhonon, phonon Boltzmann transport with three-phonon scattering and randomly sampled four-phonon processes, after a fit of force constants to given forces (14 atoms, 486 three-phonon q-points): 3.1 min on 16 vCPUs (AMD EPYC).", "Together these used 11 vCPU-hours."]}}